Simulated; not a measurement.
{"formula": "CaY3Se4", "space_group": "Cmmm", "property": "electric field gradients and quadrupole couplings", "method": {"name": "r²SCAN", "program": "dft", "known_error": "In our tests on 74 crystals, 83 quadrupole couplings of various elements lay typically 10% from the measured ones, and within 25% four times in five, though small ones can be far off."}, "notes": ["The gradients are for atoms at rest. Vzz is the tensor's principal value of largest size. A coupling is the size of eQVzz/h, for the isotope's tabulated quadrupole moment Q (Stone, IAEA, INDC(NDS)-0833, 2021). A site's number counts its element's sites in the structure's order."], "caution": "Some of these results are doubtful; see the notes after them.", "structure": {"cell": {"a": 8.212, "b": 11.574, "c": 4.082}, "sites": [["Ca", "2a", 0, 0, 0], ["Y", "2b", 0.5, 0, 0], ["Y", "4f", 0.25, 0.25, 0.5], ["Se", "4h", 0.2512, 0, 0.5], ["Se", "4i", 0, 0.2501, 0]], "relaxed_in": "r²SCAN", "starting_structure": "a calculated one from the Alexandria database"}, "values": {"sites": {"Ca": {"Vzz_1e21_V_per_m2": 0.05, "asymmetry": 0.59, "Vzz_axis": "along c", "isotope": "43Ca", "quadrupole_coupling_size_MHz": 0.049, "highest_NQR_line_MHz": 0.01}, "Y1": {"Vzz_1e21_V_per_m2": 0.19, "asymmetry": 0.18}, "Y2": {"Vzz_1e21_V_per_m2": -0.16, "asymmetry": 0.64}, "Se1": {"Vzz_1e21_V_per_m2": 1.27, "asymmetry": 0.07}, "Se2": {"Vzz_1e21_V_per_m2": -1.3, "asymmetry": 0.17}}}, "ground_state": {"method": "r²SCAN", "program": "dft", "energy_above_hull_meV_per_atom": 14, "magnetic_order": "none"}, "notes_on_the_results": {"notes": ["At Ca, a coarser mesh of k-points changes the gradient by 17%.", "At Y1, Y2, Se1 and Se2, a coarser mesh of k-points may change the gradient by up to a quarter, or by 0.04 × 10²¹ V/m² where it is small."]}, "run_times": {"this_property": ["r²SCAN single point with electric field gradients, 2 runs (8 atoms): 11 s (960 k-points) and 23 s (2,000 k-points) on 16 vCPUs (AMD EPYC)."]}}